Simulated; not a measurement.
{"formula": "Mg2CuGe", "space_group": "P2_1/m", "property": "plasma frequency and Fermi velocity", "method": {"name": "r²SCAN", "program": "The DFT code and BoltzTraP2 26.3.1", "known_error": "In our tests on 28 metals, its plasma frequencies missed the measured ones by 13% in the median and were mostly too high, most of all in the magnets Fe and FeSn, at 1.7 and 2.6 times the measured."}, "notes": ["BoltzTraP2 interpolated the bands from 1048 irreducible k-points. The sums over the Fermi surface are at 300 K, without spin–orbit coupling. The plasma frequency is Drude's, unscreened. All electrons are taken to have one mean free path λ, which isn't calculated. Correlations that make electrons heavier are left out."], "structure": {"cell": {"a": 5.308, "b": 4.168, "c": 6.616, "beta": 109.6}, "sites": [["Mg", "2e", 0.1503, 0.25, 0.4192], ["Mg", "2e", 0.2262, 0.25, 0.9212], ["Cu", "2e", 0.6112, 0.25, 0.3215], ["Ge", "2e", 0.6626, 0.25, 0.7665]], "relaxed_in": "r²SCAN", "starting_structure": "a calculated one from the Alexandria database"}, "values": {"plasma_frequency_eV": 5.06, "rms_fermi_velocity_1e5_m_per_s": 7.6, "resistivity_times_mean_free_path_1e-16_ohm_m2": 15.9, "lowest_plasma_frequency_eV": 3.43, "highest_plasma_frequency_eV": 5.8, "resistivity_times_mean_free_path_along_best_axis_1e-16_ohm_m2": 12.9, "resistivity_times_mean_free_path_along_worst_axis_1e-16_ohm_m2": 28.6}, "ground_state": {"method": "r²SCAN", "program": "dft", "energy_above_hull_meV_per_atom": 139, "magnetic_order": "none"}, "notes_on_the_results": {"notes": ["The plasma frequency is 5.80 eV at 7° from c, 5.60 along b and 3.43 at 7° from the normal to the bc plane, with a root mean square of 5.06. On their own k-mesh, these sums have 0.29 states per eV and atom at the Fermi level.", "The resistivity times λ is 12.9 × 10⁻¹⁶ Ω m² along b, 13.2 at 6° from c and 28.6 at 6° from the normal to the bc plane, with a harmonic mean of 15.9."]}, "run_times": {"this_property": ["r²SCAN single point with band energies, 5 runs (8 atoms, 320 k-points): from 7 s (bands at 158 k-points) to 18 s (bands at 429 k-points) on 16 vCPUs, summing to 63 s.", "BoltzTraP2, band interpolation and Boltzmann transport, 3 runs (8 atoms, 4 bands): from 8 s (158 irreducible k-points) to 12 s (1,048 irreducible k-points) on 4 vCPUs (AMD EPYC), summing to 29 s.", "Together these used 19 vCPU-minutes."]}}